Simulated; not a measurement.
{"title": "The resistivity that dilute Ga adds to Al3Sc", "method": "Plane-wave PAW DFT in our DFT code, at 570 eV with a Fermi–Dirac smearing of 0.1 eV. In a small cell of 64 sites, r²SCAN relaxed each defect from one or more shaken starts with no symmetry, and the lowest end was searched for lower electronic and magnetic states in each functional but LAK, which is run without spin, and only where r²SCAN finds no moment. A moment that gains under 0.01 eV is dropped. That form, and up to two within 0.2 eV of it, were then relaxed with their symmetry held in a large cell of 216 sites at the crystal's own lattice, which chose between them. The resistivity is that of a lone defect in the infinite metal, to all orders in the large cell's self-consistent potential (on 4×4×4 k-points), and is averaged over its equivalent sites and orientations. One at.% is one defect for each 100 of the crystal's atoms. PBEsol, RPBE and LAK take the same structure, scaled to their own volume of the crystal. It's the cold, dilute limit, with no phonons, clusters or Kondo effect, and with no spin–orbit coupling unless that is named.", "our tests": "In our r²SCAN tests on about ten symmetric defects in six good metals, a denser mesh or a smearing of 0.04 eV changed the resistivity by at most 2%, and a cell of half the size by at most 4% (or 5% for one very weak scatterer). On 28 impurities' places, about twice as many fresh starts of the same kinds found nothing lower by more than about 0.01 eV, but other kinds of start often did. The functionals' spread is no bound on the error. Where H, B, C, N, O, F, P, S, Cl or Ar stands for a host atom, it was also searched from farther off that site. That found a lower form or pair at about one site in five, as their records say. Other guests had that search only in a few roomy hosts. About 600 of the searched sites also had a wider search in VASP, which led to a still lower form or pair at about 4% of them, so some of the rest probably have one too.", "lab check": "This method passed its lab check on elemental metals. The main method differed from the measured residual resistivities of 67 solutes and vacancies, in 12 elemental metals, by 30% on average, where our limit for passing is 35%. The 6 vacancies were off by a factor of 1.6 on average (5 too high), and the 12 solutes in cobalt by a factor of 1.6 on average (11 too low). The worst was a magnetic solute, too low by a factor of 4.9 in r²SCAN, but within a quarter in three other functionals. The main method differed from 6 less certain values, among them Ru's only two, by a factor of 2.3 on average. We found no measurement for Rh, Ir or a compound.", "host": {"formula": "Al3Sc", "structure": "L12", "space group": "Pm-3m (221)", "a, b and c in r²SCAN, Å": [4.087, 4.087, 4.087]}, "defects": [{"defect": "Ga on the Sc site", "the added resistivity in the dilute limit, in µΩ·cm per at.%, as a mean over directions": {"r²SCAN": 13.6, "PBEsol": 13.2, "RPBE": 12.3, "LAK": 13.9}, "the methods' range, as % of their mean": 12, "that resistivity from the small cell, in r²SCAN": {"relaxed": 13.7, "with the host's atoms left on their sites": 13.1}, "the relaxed defect, in r²SCAN": {"nearest atoms' distances from it, Å (and those of their sites in the perfect crystal)": ["12 Al at 2.86 (2.89)"], "largest move of a host atom, Å": 0.03, "swelling of the crystal at a fixed number of sites, Å³, from the stress": 1.2, "Bader charge, e": -0.48, "host atoms' median Bader charges, e": {"Sc": 1.26, "Al": -0.42}}, "search": {"starts": 1}, "doubts": ["Some of these results are doubtful; see the notes after them."], "notes_on_the_results": {"doubts": ["In r²SCAN it lies 0.2 eV above two separate defects, Ga on the Al site and Al on the Sc site, so it's probably only metastable against parting into those."]}}, {"defect": "Ga on the Al site", "the added resistivity in the dilute limit, in µΩ·cm per at.%, as a mean over directions": {"r²SCAN": 0.233, "PBEsol": 0.226, "RPBE": 0.22, "LAK": 0.221}, "the methods' range, as % of their mean": 6, "that resistivity from the small cell, in r²SCAN": {"relaxed": 0.231, "with the host's atoms left on their sites": 0.23}, "the relaxed defect, in r²SCAN": {"nearest atoms' distances from it, Å (and those of their sites in the perfect crystal)": ["4 Sc at 2.87 (2.89)", "8 Al at 2.90 (2.89)"], "largest move of a host atom, Å": 0.02, "swelling of the crystal at a fixed number of sites, Å³, from the stress": -0.8, "Bader charge, e": -1.07, "host atoms' median Bader charges, e": {"Sc": 1.26, "Al": -0.42}}, "search": {"starts": 1}}], "where it sits": {"about": "Each place's energy over the lowest one's, in eV, with any host atom that it replaces returned to the crystal. Vibrations are left out, and this doesn't say how much dissolves. The energies depend on the host's chemical potentials, and are given at the two outer bounds, where one of its own point defects costs nothing. A compound that forms a second phase first can stop an eV or more short of either. A functional is left out if those defects lack it, or if in it they would form by themselves. A place that is lowest at both bounds is lowest at any composition, and otherwise these don't settle it.", "at the bound that is rich in Al": {"on the Sc site": {"r²SCAN": 0.39, "PBEsol": 0.15, "RPBE": 0.2}, "on the Al site": {"r²SCAN": 0.0, "PBEsol": 0.0, "RPBE": 0.0}}, "at the bound that is rich in Sc": {"on the Sc site": {"r²SCAN": 3.85, "PBEsol": 3.53, "RPBE": 3.17}, "on the Al site": {"r²SCAN": 0.0, "PBEsol": 0.0, "RPBE": 0.0}}, "halfway between those": {"on the Sc site": {"r²SCAN": 2.12, "PBEsol": 1.84, "RPBE": 1.69}, "on the Al site": {"r²SCAN": 0.0, "PBEsol": 0.0, "RPBE": 0.0}}}, "series": ["The resistivity of Ga in place of an atom in conductors for wiring", "The resistivity of foreign atoms on the Sc site of Al3Sc", "The resistivity of foreign atoms on the Al site of Al3Sc"], "structures, in r²SCAN": {"crystal": {"primitive vectors, Å": [[4.0871, 0.0, 0.0], [0.0, 4.0871, 0.0], [0.0, 0.0, 4.0871]], "atoms, Å": ["Sc 0 0 0", "Al 0 2.0435 2.0435", "Al 2.0435 0 2.0435", "Al 2.0435 2.0435 0"], "supercell, in primitive vectors": [[3, 0, 3], [0, 3, 3], [-3, 0, 3]]}, "Ga on the Sc site": {"place in the crystal, Å": [0.0, 0.0, 0.0], "nearest atoms, from there": ["Ga 0 0 0", "Al -2.019 -2.019 0", "Al 0 2.019 2.019", "Al 2.019 0 2.019", "Al 2.019 2.019 0", "Al 0 2.019 -2.019", "Al 2.019 0 -2.019", "Al 0 -2.019 -2.019", "Al 0 -2.019 2.019", "Al 2.019 -2.019 0", "Al -2.019 0 -2.019", "Al -2.019 0 2.019", "Al -2.019 2.019 0", "Sc 4.111 0 0", "Sc 0 0 4.111", "Sc 0 0 -4.111", "Sc 0 4.111 0", "Sc 0 -4.111 0", "Sc -4.111 0 0"]}, "Ga on the Al site": {"place in the crystal, Å": [0.0, 2.044, 2.044], "nearest atoms, from there": ["Ga 0 0 0", "Sc 0 -2.031 -2.031", "Sc 0 -2.031 2.031", "Sc 0 2.031 2.031", "Sc 0 2.031 -2.031", "Al -2.054 0 2.05", "Al 2.054 -2.05 0", "Al 2.054 0 -2.05", "Al 2.054 0 2.05", "Al 2.054 2.05 0", "Al -2.054 -2.05 0", "Al -2.054 0 -2.05", "Al -2.054 2.05 0", "Al 0 0 4.084", "Al 0 0 -4.084", "Al 0 4.084 0", "Al 0 -4.084 0", "Al 4.089 0 0", "Al -4.089 0 0"]}}, "run_times": ["r²SCAN relaxation of the perfect crystal in our DFT code (4 atoms): 6 s on 8 vCPUs (AMD EPYC).", "r²SCAN relaxations from several starts, without symmetry, in our DFT code, 2 runs (64 atoms): 440 to 472 s each on 16 vCPUs (AMD EPYC 9755, Intel Xeon).", "r²SCAN search for lower electronic states in our DFT code, 2 runs (64 atoms): 267 to 294 s each on 16 vCPUs (AMD EPYC 9755, Intel Xeon 6975P-C).", "PBEsol stresses of the perfect crystal, for its volume, in our DFT code (4 atoms): 9 s on 8 vCPUs (AMD EPYC).", "PBEsol search for lower electronic states in our DFT code, 2 runs (64 atoms): 76 to 109 s each on 16 vCPUs (AMD EPYC 9755, Intel Xeon 6975P-C).", "RPBE stresses of the perfect crystal, for its volume, in our DFT code (4 atoms): 8 s on 8 vCPUs (AMD EPYC).", "RPBE search for lower electronic states in our DFT code, 2 runs (64 atoms): 82 to 86 s each on 16 vCPUs (Intel Xeon, Intel Xeon 6975P-C).", "r²SCAN relaxation in our DFT code, 2 runs (216 atoms): 74 to 386 s each on 16 vCPUs (AMD EPYC, Intel Xeon).", "r²SCAN residual resistivity in our DFT code, 6 runs (64 to 216 atoms): 36 to 468 s each on 16 vCPUs (AMD EPYC, AMD EPYC 9755, Intel Xeon).", "PBEsol residual resistivity in our DFT code, 2 runs (216 atoms): 211 to 436 s each on 16 vCPUs (AMD EPYC, Intel Xeon).", "RPBE residual resistivity in our DFT code, 2 runs (216 atoms): 539 to 571 s each on 16 vCPUs (Intel Xeon, Intel Xeon Platinum 8488C).", "LAK stresses of the perfect crystal, for its volume, in our DFT code (4 atoms): 9 s on 8 vCPUs (AMD EPYC).", "LAK residual resistivity in our DFT code, 2 runs (216 atoms): 274 to 492 s each on 16 vCPUs (AMD EPYC, AMD EPYC 9755).", "r²SCAN single point on the perfect supercell in our DFT code, 2 runs (64 to 216 atoms): 6 to 18 s each on 16 vCPUs (AMD EPYC).", "PBEsol single point on the perfect supercell in our DFT code (216 atoms): 18 s on 16 vCPUs (AMD EPYC).", "RPBE single point on the perfect supercell in our DFT code (216 atoms): 18 s on 16 vCPUs (AMD EPYC).", "r²SCAN stresses of the perfect crystal, for its volume, in our DFT code (4 atoms): 10 s on 8 vCPUs (AMD EPYC)."]}